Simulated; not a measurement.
{"formula": "Rb3Sm2AcTe6", "space_group": "C2/m", "property": "band gap", "method": {"name": "HSE06, without phonons or spin–orbit coupling, but for the values that name the coupling", "program": "our DFT code", "known_error": "In our tests on six semiconductors with 4f electrons in the core, HSE06's gap was narrower than the measured one, mostly an edge of absorption, by 0.35 eV on average and by up to 0.6."}, "notes": ["HSE06's band edges were sought on its k-mesh, at points where the ground state's bands lie at or near their edges, and where its own levels pointed to a narrower gap. So a place that symmetry doesn't fix is usually taken from those bands, and is only rough.", "Real 4f levels can lie within the gap, and absorb light below it.", "Coordinates of k are in the reciprocal axes of the conventional cell.", "The remaining notes are on the crystal's structure and ground state.", "Sm is calculated as trivalent, with its 4f electrons held in the core, so their moment and levels are left out. Its PAW file is pslibrary's, regenerated with an added f projector that was set by agreement with VASP.", "Sm's empty 4f level may really lie below the conduction band, and narrow the gap.", "The ground state's values with spin–orbit coupling are our DFT code's without it, plus the changes that VASP finds in r²SCAN, since our DFT code can't add it with our PAW files that hold 4f electrons in the core."], "caution": "The crystal's structure or ground state is in some doubt; see the notes after the results.", "structure": {"cell": {"a": 8.063, "b": 13.967, "c": 8.864, "beta": 107.69}, "sites": [["Rb", "2a", 0, 0, 0], ["Rb", "4g", 0, 0.3373, 0], ["Sm", "4h", 0, 0.1672, 0.5], ["Ac", "2d", 0, 0.5, 0.5], ["Te", "4i", 0.2217, 0, 0.7079], ["Te", "8j", 0.2438, 0.3263, 0.7095]], "relaxed_in": "r²SCAN+rVV10", "starting_structure": "a calculated one from the Alexandria database"}, "values": {"band_gap_eV": 2.13, "gap_type": "indirect", "valence_top_at": "Γ", "conduction_bottom_at": "zone-boundary point k = (0, 1, 0)", "least_direct_gap_eV": 2.6, "least_direct_gap_at": "near k = (0.03, 0.89, −0.03)", "band_gap_with_spin_orbit_eV": 1.84, "least_direct_gap_with_spin_orbit_eV": 2.47}, "ground_state": {"method": "r²SCAN+rVV10", "program": "our DFT code", "energy_above_hull_meV_per_atom": 7, "band_gap_eV": 1.77, "band_gap_with_spin_orbit_eV": 1.48, "magnetic_order_without_4f_moments": "none"}, "notes_on_the_results": {"notes": ["The gap with spin–orbit coupling is HSE06's, less the 0.29 eV that the coupling takes from the gap in VASP's r²SCAN on this structure. That is only an estimate, and may be too wide, since VASP's band edges weren't searched for. The least direct gap with it is estimated in the same way. The coupling can't be added in our DFT code, since our PAW files with 4f electrons in the core are only scalar-relativistic.", "The remaining notes are on the crystal's structure and ground state.", "The ground state's band edges weren't searched for again with spin–orbit coupling, so its gap with that may be too wide."]}, "run_times": {"this_property": ["Our DFT code, HSE06 single point with band energies (12 atoms, 3×3×3 k-mesh, bands at 7 k-points): 15 min on 32 vCPUs (Intel Xeon)."]}}